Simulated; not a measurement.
{"formula": "Cu4ScSe4", "space_group": "I-42m", "property": "plasma frequency and Fermi velocity", "method": {"name": "r²SCAN", "program": "The DFT code and BoltzTraP2 26.3.1", "known_error": "In our tests on 28 metals, its plasma frequencies missed the measured ones by 13% in the median and were mostly too high, most of all in the magnets Fe and FeSn, at 1.7 and 2.6 times the measured."}, "notes": ["BoltzTraP2 interpolated the bands from 105 irreducible k-points. The sums over the Fermi surface are at 300 K, without spin–orbit coupling. The plasma frequency is Drude's, unscreened. All electrons are taken to have one mean free path λ, which isn't calculated. Correlations that make electrons heavier are left out."], "values": {"plasma_frequency_eV": 2.41, "rms_fermi_velocity_1e5_m_per_s": 2.89, "resistivity_times_mean_free_path_1e-16_ohm_m2": 25.5, "lowest_plasma_frequency_eV": 2.4, "highest_plasma_frequency_eV": 2.41, "resistivity_times_mean_free_path_along_best_axis_1e-16_ohm_m2": 25.5, "resistivity_times_mean_free_path_along_worst_axis_1e-16_ohm_m2": 25.5}, "structure": {"cell": {"a": 5.667, "c": 11.398}, "sites": [["Cu", "4c", 0, 0.5, 0], ["Cu", "4e", 0, 0, 0.2459], ["Sc", "2a", 0, 0, 0], ["Se", "8i", 0.2418, 0.2418, 0.3718]], "relaxed_in": "r²SCAN", "starting_structure": "a calculated one from the Alexandria database"}, "ground_state": {"method": "r²SCAN", "program": "dft", "energy_above_hull_meV_per_atom": 85, "magnetic_order": "none"}, "notes_on_the_results": {"notes": ["The plasma frequency is 2.40 eV in the ab plane and 2.41 along c, with a root mean square of 2.41. On their own k-mesh, these sums have 0.54 states per eV and atom at the Fermi level."]}, "run_times": {"this_property": ["r²SCAN single point with band energies, 2 runs (9 atoms, 245 k-points): 40 s (bands at 46 k-points) and 59 s (bands at 105 k-points) on 4 vCPUs (Intel Xeon).", "r²SCAN single point with band energies (9 atoms, 245 k-points, bands at 320 k-points): 19 s on 16 vCPUs (AMD EPYC).", "BoltzTraP2, band interpolation and Boltzmann transport, 2 runs (9 atoms, 3 bands): 3 s (46 irreducible k-points) and 3 s (105 irreducible k-points) on 4 vCPUs (AMD EPYC).", "Together these used 12 vCPU-minutes."]}}